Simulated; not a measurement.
{"formula": "La3Ni6Ga2", "space_group": "Im-3m", "property": "Bader charges", "method": {"name": "r²SCAN, with Bader's analysis of the density", "program": "our DFT code", "known_error": "In our tests on over 100 crystals, our DFT code's and VASP's mean charges of an element differed by 0.01 e in the median, and by about 0.3 e at most, in perchlorates, where our DFT code's match a calculation with all the electrons."}, "notes": ["A Bader charge is not an oxidation state: in a salt it's usually smaller, and in an alloy it also counts how the atoms share the space.", "Our own script averages the atoms' charges, and gives any maximum of the density on a bond between two like atoms of a non-metal or metalloid to those atoms.", "Electrons between the atoms, as in an electride, count as an atom's unless the density has a maximum there."], "values": {"mean_charges_e": {"La": 1.11, "Ni": -0.44, "Ga": -0.31}, "mean_basin_volumes_Å3": {"La": 22.2, "Ni": 14.3, "Ga": 17.2}, "electrons_outside_the_atoms_per_formula_unit": 0.06}, "structure": {"cell": {"a": 9.081}, "sites": [["La", "12e", 0.2909, 0, 0], ["Ni", "24h", 0, 0.3364, 0.3364], ["Ga", "8c", 0.25, 0.25, 0.25]], "relaxed_in": "r²SCAN", "starting_structure": "a calculated one from the Alexandria database"}, "ground_state": {"method": "r²SCAN", "program": "our DFT code", "energy_above_hull_meV_per_atom": 55, "magnetic_order": "none"}, "notes_on_the_results": {"notes": ["The density has maxima away from the nuclei, whose 0.06 electrons per formula unit belong to no atom."]}, "run_times": {"this_property": ["Our DFT code, r²SCAN single point with Bader charges (22 atoms, 7×7×7 k-mesh): 31 s on 16 vCPUs (Intel Xeon)."]}}